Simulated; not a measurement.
{"formula": "Ti4NbCo3", "space_group": "Pmmm", "property": "Bader charges", "method": {"name": "r²SCAN, with Bader's analysis of the density", "program": "our DFT code", "known_error": "In our tests on over 100 crystals, our DFT code's and VASP's mean charges of an element differed by 0.01 e in the median, and by about 0.3 e at most, in perchlorates, where our DFT code's match a calculation with all the electrons."}, "notes": ["Sites are numbered by element in the order of the structure's list, and are given only where an element's atoms differ by 0.05 e or more.", "A Bader charge is not an oxidation state: in a salt it's usually smaller, and in an alloy it also counts how the atoms share the space.", "Our own script averages the atoms' charges, and gives any maximum of the density on a bond between two like atoms of a non-metal or metalloid to those atoms.", "Electrons between the atoms, as in an electride, count as an atom's unless the density has a maximum there.", "The remaining notes are on the crystal's structure and ground state.", "r²SCAN puts the magnetic metals Cr, Fe and Co too low in energy beside many of their compounds, so one that has been made can seem unstable, most of all where that element is among its competing phases.", "r²SCAN can give a metal moments that are too large, or that the real one lacks, and can choose the wrong order."], "structure": {"cell": {"a": 3.022, "b": 4.308, "c": 8.757}, "sites": [["Ti", "1a", 0, 0, 0], ["Ti", "1c", 0, 0, 0.5], ["Ti", "2r", 0, 0.5, 0.2643], ["Nb", "1f", 0.5, 0.5, 0], ["Co", "1h", 0.5, 0.5, 0.5], ["Co", "2s", 0.5, 0, 0.2615]], "relaxed_in": "r²SCAN", "starting_structure": "a calculated one from the Alexandria database"}, "values": {"mean_charges_e": {"Ti": 1.16, "Nb": -0.71, "Co": -1.31}, "charges_of_unlike_sites_e": {"Ti1": 0.97, "Ti2": 1.32, "Ti3": 1.18, "Co1": -1.28, "Co2": -1.33}, "mean_basin_volumes_Å3": {"Ti": 10.5, "Nb": 19.7, "Co": 17.4}}, "ground_state": {"method": "r²SCAN", "program": "our DFT code", "energy_above_hull_meV_per_atom": 84, "magnetic_order": "ferromagnetic"}, "run_times": {"this_property": ["Our DFT code, r²SCAN single point with Bader charges (8 atoms, 792 k-points, spin-polarised): 44 s on 16 vCPUs (AMD EPYC)."]}}